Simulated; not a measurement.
{"step": "AlH2I* → AlH2* + I*", "face": "Al₃Ta(110)", "about": "Part of a network of reactions for the thermal atomic layer deposition of Al3Ta on itself. The slab was cut from the crystal at rev-vdW-DF2's lattice (a = 3.846, c = 8.550 Å), and is 8.1 Å thick, with its lowest 57% of atoms held and Al outermost. In rev-vdW-DF2 it had the lowest surface energy of 23 endings of 9 low-index faces that aren't polar, each in its smallest cell, at chemical potentials midway between those of the film's equilibria with its two neighbouring solids. In rev-vdW-DF2's tests of this slab with Cl, CO and an adatom, a finer k-mesh than the energies' moved an energy of adsorption by up to 0.01 eV (0.7%), a wider cell (where the site was the same) by 0.01 eV (0.6%), and more held layers by 0.04 eV (2.3%), where the percentages are of those energies' mean size.", "method": "Plane-wave PAW DFT in our DFT code. rev-vdW-DF2 made the structures and vibrations, from starts that learned potentials proposed, and r²SCAN+rVV10, optB88-vdW and RPBE are single points on those structures. optB88-vdW is close kin to rev-vdW-DF2, so their agreement shows little, and RPBE has no dispersion, so it binds large fragments too weakly. A star marks what is adsorbed. Each fragment is alone in its cell on a clean face, where a film that grows is crowded and rough. Energies are electronic, with no zero-point energy unless they say so. The slab is Al66Ta18, with its lowest 48 atoms held, in a cell of 1.40 nm² by 25 Å, with a dipole correction. Its k-mesh is 2×2 shifted for structures and 3×3 for energies, which are extrapolated from a Gaussian smearing of 0.2 eV. Each energy had a search for lower electronic states. rev-vdW-DF2's also tested for a magnet, and the other methods have spin only where it found one. Wavenumbers are with the slab held still, so by the reduced mass the stretch of a bond to one of its atoms is too low, by up to about half where that atom is much the lighter. Reactants and products are each at their lowest found, and apart, from runs that aren't among those timed here. Free molecules and solids were relaxed in rev-vdW-DF2 too, in cells and meshes of their own, and each method has one cutoff for them and the slab. Atoms count as bonded within 1.22 times the sum of their covalent radii plus 0.1 Å, and hollows of different stacking aren't told apart.", "search": "The learned potential PET-MAD began 18 scans and 40 guesses with the bonds half made, and refined the lowest, which it also tried at 24 other places. Another learned potential climbed from 32 copies of the lowest tops. DFT tried 2 of the lowest paths, and a lower one may exist. Moves between sites and conformers are taken to be faster than the step. One calculator jumped between all these structures, which is the likely cause of any warning on its trajectory's energy.", "known_errors": ["Against 15 barriers of small molecules on Ru, Rh, Ir and NiAl, derived from measurements (three are those of functionals that match molecular beams, one of them RPBE), the mean absolute error was 0.41 eV (46% of the mean size) in rev-vdW-DF2, 0.50 (55%) in r²SCAN+rVV10, 0.35 (39%) in optB88-vdW and 0.16 (18%) in RPBE. On average rev-vdW-DF2 put the 7 from the gas 0.56 eV (77%) too low, the 5 splittings on the surface 0.29 eV (31%) too low and the 3 recombinations 0.28 eV (22%) too high. In rev-vdW-DF2, 29 differences between them of over 0.2 eV (0.87 on average) were 58% off, and 86% had the right sign. So rev-vdW-DF2 missed our pass mark (0.2 eV and 25%, with differences under 50% off and 85% right in sign). RPBE met it. Trends between faces are barely tested. No measured case had a halogen, a precursor or a large ligand, or was on Mo or a silicide.", "In all 26 whole reactions that were checked against tabulated enthalpies (of metal halides, carbonyls and RuO₄), all four methods put the way from the gaseous precursor to the film too far uphill, by a mean 1.6 to 1.9 eV a molecule (47% to 57% of the mean size). Their spread doesn't show this error, and how it's shared among the steps is unknown.", "A random 162 steps were searched again on PET-MAD alone, about three times as hard and from another seed. In rev-vdW-DF2 its top was over 0.1 eV lower (about 14% of a typical barrier) in 24, and that much higher in 11. Only 10 of the lower ones were converged saddles that lead to the products, and those were at most 0.5 eV lower.", "As a test of the program alone, VASP made r²SCAN+rVV10 single points on the same structures for 1099 steps of smaller fragments without spin. Its barriers differed from our DFT code's by a mean 0.004 eV (0.6% of their mean size), and by at most 0.03."], "outcome": "The top is a saddle that was converged on DFT's forces, with a negative curvature along its mode. DFT relaxations from its two sides gave the structures before and after it. Those could stop at 0.05 eV/Å, so either may be a shelf and no true minimum.", "top_above_the_reactants_eV": {"rev-vdW-DF2": 0.49, "r²SCAN+rVV10": 0.59, "optB88-vdW": 0.5, "RPBE": 0.54, "range": "0.10 eV, 19% of their mean size (0.10 eV without RPBE)"}, "top_above_the_free_molecule_eV": {"rev-vdW-DF2": -1.79, "r²SCAN+rVV10": -1.95, "optB88-vdW": -1.73, "RPBE": -1.17, "range": "0.78 eV, 47% of their mean size (0.22 eV without RPBE)", "signs": "agree"}, "reaction_energy_eV": {"rev-vdW-DF2": 0.43, "r²SCAN+rVV10": 0.53, "optB88-vdW": 0.43, "RPBE": 0.43, "range": "0.10 eV, 22% of their mean size (0.10 eV without RPBE)", "signs": "agree"}, "rates": {"about": "By transition-state theory, at kT/h over the highest in free energy of the top and the two sides, with no tunnelling, diffusion or count of equivalent paths. Where two fragments meet, a constant is per site, and is to be multiplied by both coverages. The adsorbate's atoms vibrate harmonically on a rigid slab, with imaginary modes and those under 50 cm⁻¹ raised to that, which understates the entropy of what is loosely bound.", "°C": [200, 300, 400], "forward": {"rev-vdW-DF2_zero_point_change_to_the_top_eV": -0.04, "rev-vdW-DF2_prefactor_over_the_top_at_300_°C_per_s": "5.7e+12", "log10_rate_constant_per_s": {"rev-vdW-DF2": [7.9, 8.8, 9.5], "r²SCAN+rVV10": [6.9, 8.0, 8.7], "optB88-vdW": [7.8, 8.8, 9.4], "RPBE": [7.3, 8.3, 9.1], "range": [1.0, 0.8, 0.8], "range_without_RPBE": [1.0, 0.8, 0.8]}}, "backward": {"rev-vdW-DF2_zero_point_change_to_the_top_eV": -0.01, "rev-vdW-DF2_prefactor_over_the_top_at_300_°C_per_s": "1.3e+12", "log10_rate_constant_per_s": {"rev-vdW-DF2": [11.5, 11.6, 11.7], "r²SCAN+rVV10": [11.5, 11.6, 11.7], "optB88-vdW": [11.5, 11.6, 11.7], "RPBE": [10.9, 11.1, 11.3], "range": [0.6, 0.5, 0.4], "range_without_RPBE": [0.0, 0.0, 0.0]}}, "from_the_gas": {"about": "Of an ideal gas that is trapped at every collision, and then either leaves or takes this step, on 15 sites a nm².", "collisions_per_site_and_s_at_10_Pa": [6500.0, 5900.0, 5400.0], "log10_chance_per_collision": {"rev-vdW-DF2": [0.0, 0.0, 0.0], "r²SCAN+rVV10": [0.0, 0.0, 0.0], "optB88-vdW": [0.0, 0.0, 0.0], "RPBE": [0.0, 0.0, 0.0], "range": [0.0, 0.0, 0.0], "range_without_RPBE": [0.0, 0.0, 0.0]}}}, "in_rev-vdW-DF2": {"apart": {"AlH2I*": "Al to 2 Al and 1 Ta; H to 1 Al (×2)", "AlH2*": "Al to 3 Al and 1 Ta; H to 1 Al", "I*": "I to 2 Al"}, "along_the_path": {"before": {"eV_against_the_top_on_the_structures_mesh": -0.42, "parting_Al1–I4_Å": 2.56, "bonded": "Al to 4 Al and 1 Ta; H to 1 Al (×2)"}, "top": {"eV_against_the_top_on_the_structures_mesh": 0.0, "parting_Al1–I4_Å": 3.25, "bonded": "Al to 3 Al and 1 Ta; H to 1 Al; I to 1 Al"}, "after": {"eV_against_the_top_on_the_structures_mesh": -0.13, "parting_Al1–I4_Å": 3.89, "bonded": "Al to 3 Al and 1 Ta; H to 1 Al; I to 2 Al"}}, "at_the_top": {"bonds_to_the_slab_Å": {"Al1–Al(s)": [2.65, 2.89, 3.06], "Al1–Ta(s)": [2.69], "H2–Al(s)": [1.72], "I4–Al(s)": [2.73]}, "own_bonds_Å": {"Al1–H2": 1.85, "Al1–H3": 1.6, "Al1–I4": 3.25}, "bader_charge_e": -0.95, "bader_charges_e": {"Al1": 1.27, "H2": -0.86, "H3": -0.68, "I4": -0.68}, "work_function_eV": {"clean": 4.01, "with_it": 4.44}, "d_band_centre_of_the_bonded_atoms_when_clean_eV": 0.47, "largest_move_of_a_slab_atom_Å": 0.18, "wavenumbers_cm-1": "42i 28 98 119 189 253 337 422 566 1009 1369 1824", "structure_Å": "Al1 0.00 0.00 1.39; H2 -0.73 -1.66 1.76; H3 -0.67 0.70 2.66; I4 2.54 1.60 2.65; Ta(s) 0.44 0.15 -1.25; Al(s) 1.84 -1.99 -0.03; Al(s) -0.95 2.32 -0.04; Al(s) -0.97 -2.11 0.12; Al(s) 1.82 2.28 0.10"}}, "notes": ["No barrier was sought between the gas and its adsorbed state."], "run_times": ["a search for a fragment's poses with the learned potential PET-MAD (88 atoms): 311 s on 16 vCPUs (Intel Xeon).", "a search for a step's saddles with the learned potential PET-MAD (88 atoms): 1,256 s on 16 vCPUs (AMD EPYC).", "rev-vdW-DF2 search for a saddle and its ends in our DFT code, with the learned potential PET-MAD choosing the steps (88 atoms): 750 s on 16 vCPUs (Intel Xeon).", "rev-vdW-DF2 relaxation of a slab in our DFT code (84 atoms): 35 s on 16 vCPUs (AMD EPYC).", "rev-vdW-DF2 single point on a slab in our DFT code, with a search for lower electronic states, 3 runs (84 to 88 atoms): 18 to 338 s each on 16 vCPUs (AMD EPYC, Intel Xeon).", "r²SCAN+rVV10 single point on a slab in our DFT code, with a search for lower electronic states, 2 runs (84 to 88 atoms): 126 to 154 s each on 16 vCPUs (AMD EPYC).", "optB88-vdW single point on a slab in our DFT code, with a search for lower electronic states, 2 runs (84 to 88 atoms): 29 to 58 s each on 16 vCPUs (AMD EPYC).", "RPBE single point on a slab in our DFT code, with a search for lower electronic states, 2 runs (84 to 88 atoms): 28 to 34 s each on 16 vCPUs (AMD EPYC).", "searches for saddles and their ends with a learned potential, and not DFT (88 atoms): 12 s on one shared H100.", "rev-vdW-DF2 force constants of an adsorbate by finite differences in our DFT code (88 atoms): 273 s on 16 vCPUs (AMD EPYC)."]}